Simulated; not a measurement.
{"formula": "K2NaCeF8", "space_group": "I-4m2", "property": "magnetic ground state among collinear orders", "method": {"name": "r²SCAN", "program": "dft", "known_error": "On oxides and halides that come out as metals without a U in our tests, it told rightly whether a magnet has a net moment or is an antiferromagnet in 25 of 44, and gave moments to 32 of 38 that have no magnetic order. Its competing phases and elements may have used any of our builds. Put on one zero, their energies agreed within 0.13 meV per atom in nine of ten, but about one magnetic run in fifty ended in another state."}, "notes": ["The moments are spins alone, and a site's is that within a sphere whose radius is about 0.4 of its atom's shortest bond.", "r²SCAN leaves the 4f electron of trivalent Ce at the Fermi level, which can make an insulator a metal. A partly filled 4f shell has several states in r²SCAN, and a calculation can end in one that is up to 0.1 eV per atom above the lowest.", "Without a U, r²SCAN can turn an insulating oxide or halide with moments into a metal.", "r²SCAN can give a metal moments that are too large, or that the real one lacks, and can choose the wrong order."], "caution": "Some of these results are doubtful; see the notes after them.", "values": {"magnetic_order": "ferromagnetic", "kind_of_order_is_decided_in_this_method": true, "net_moment_μB_per_formula_unit": 1.0, "magnetisation_T": 0.06, "site_moments_μB": {"Ce": -0.04, "F": 0.13}, "spin_polarisation_at_fermi_level_percent": -100, "whole_band_gap_of_the_insulating_spin_eV": 3.31, "list_of_orders": [{"order": "parallel spins", "energy_meV_per_magnetic_atom": 0}, {"order": "no moments", "energy_meV_per_magnetic_atom": 14.1}]}, "structure": {"cell": {"a": 5.945, "c": 10.992}, "sites": [["K", "2a", 0, 0, 0], ["K", "2c", 0, 0.5, 0.25], ["Na", "2b", 0, 0, 0.5], ["Ce", "2d", 0, 0.5, 0.75], ["F", "16j", 0.2131, 0.2692, 0.6329]], "relaxed_in": "r²SCAN", "starting_structure": "a calculated one from the Alexandria database"}, "ground_state": {"method": "r²SCAN", "program": "dft", "energy_above_hull_meV_per_atom": 78}, "notes_on_the_results": {"notes": ["By their coarse meshes of k-points, the list's energies can be several meV off.", "The polarisation is averaged over about 0.1 eV, and is negative since it favours the minority spin.", "This is the lowest state found from seven collinear starts. The list's distances and energies, per F, are from rougher runs with fewer k-points, on the structure relaxed from parallel spins. With the two compared states relaxed and with the full k-points, the best other state lies 13.0 meV per F higher.", "The ground state's Fermi level lies about 0.2 eV below a gap of about 2.8 eV, with 1 hole between them for every 12 atoms. It is a half-metal, with its gap in the majority spin."]}}